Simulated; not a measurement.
{"material": "amorphous SiO₂/largely crystalline HfO₂ with an oxide layer of Sr, at 10.9×10¹⁴ cations/cm²", "family": "thinner and thicker dipole layers between amorphous silica and largely crystalline hafnia", "design": {"dopant": "Sr", "codopant": null, "share": 50, "cations": 12}, "added_cations_1e14_per_cm2": {"Sr": 10.88}, "method": "Learned potentials made this structure. NEP89 quenched the two films, and PET-MAD relaxed them, and then, with every mass set to 25 u, melted the middle of the stack at 5000 K, held it at 3200 K for 4.5 ps, cooled it to 1400 K in 9 ps and then to 100 K, and relaxed it. r²SCAN at 500 eV (PAW, Γ point, dipole correction) then relaxed it for up to 12 steps, towards 0.12 eV/Å. Atoms tagged 0 stayed where the potentials put them, and those tagged 2 moved as one body. The undoped stacks' and crystalline oxides' values were calculated beforehand in the DFT code, with the same PAW files. A threshold shift is the vacuum step of a blank, which is the same stack with a layer of HfO₂, less this stack's. The blank's layer has as many cations as this one. What HSE06 adds to the blank is taken from a blank with eight. No cell was tested for whether bonds still join the silica to the hafnia.", "check_against_measurements": "At this dose the method failed its check. With La, Al and Y, mean shifts from the blank were 0.37 V off, where predicting no shift gives 0.29, though the three came out in the measured order. From the stack with no layer, which wasn't the check's zero, they were 0.20 V off. The measured values were interpolated or scaled from other doses, and the other elements and quantities are unchecked at this one. Measured with Sr alone, in other stacks: the most negative of five caps of unknown dose (Kirsch et al., Applied Physics Letters, 2008), whose shifts were 0.25 to 0.6 V in size (Sivasubramani et al., VLSI Symposium 2007).", "limits": "There is no silicon channel, gate metal or fixed charge, and the layer was put at the interface by hand. The potentials have no explicit long-range electrostatics. PET-MAD's energies favour large dipoles more than r²SCAN's do, so it probably exaggerates differences between layers. The slab's free faces can set its gap. The melt's height is fixed by an assumed volume for each oxide, which the added thickness mostly repeats.", "note": "This is one small glass. Its step scatters from glass to glass by 0.6 to 1.2 V, depending on the layer, so only the mean of many is a prediction. A state's shares are as the DFT code divides it among the atoms, and another division would give other shares.", "zero_of_the_shifts": "The blank only adds HfO₂ to HfO₂, which should shift nothing, yet its vacuum step lies 0.41 ± 0.05 V from that of the stack with no layer, for an unknown cause. So the zero of these shifts is unsure by about that much, and those from the blank were mostly more negative than the measured ones.", "threshold_shift_of_all_cells_V": {"mean": -1.608, "standard_error": 0.092, "cells": 128, "mean_from_the_stack_with_no_layer": -1.198}, "r2SCAN": {"vacuum_step_hafnia_less_silica_eV": -0.637, "slab_gap_eV": 3.219, "highest_filled_state_shares": {"O": 0.93, "Si": 0.0, "Hf": 0.0, "Sr": 0.06}, "lowest_empty_state_shares": {"O": 0.64, "Si": 0.13, "Hf": 0.03, "Sr": 0.2}, "threshold_shift_V": -0.447, "largest_force_left_eV_per_angstrom": 0.091, "dopants": {"Sr": {"effective_coordination_number": 5.24, "oxygen_bond_angstrom": 2.501, "share_of_its_oxygens_on_Si": 0.5, "share_of_its_oxygens_on_Hf": 0.55}}, "Si_O_Si_bridges": 41, "oxygens_on_one_Si": 14, "O_O_bonds": 0}, "structure_from_the_learned_potentials": {"cell_angstrom": [10.5, 10.5, 30.0], "elements": "O O O Si O O Si O O Si Si Si O O Si Si O Si O Si O Si Si Si O O Si O Si O O O Si Si O O Si O O Si O O Si O O O O O O O O O O Si O Si Si O O Si O O O O O O O O Si O O O O O O O Hf Hf Hf Hf Hf Hf O Hf O Hf O O O O Hf O Hf O O O Hf O O Hf O O O O O O Hf Hf O O O O Hf Hf O O O O O O O O O O Hf O O O O O Hf Hf Hf Hf O Hf O Hf O O O O O Hf O Sr Sr O O Sr Sr Sr O Sr O O O Sr Sr O O Sr O Sr Sr O Sr O", "tags": "100100001000001110111101111100100010100001000010111100110001100001110101211222212111111212221122221122111111212121212111212221212211222212121221111111111111111111111111", "positions_angstrom": [[3.594, 1.061, 12.353], [1.394, 6.51, 7.337], [8.62, 4.161, 5.079], [9.317, 6.058, 10.317], [8.257, 10.079, 8.619], [5.277, 7.773, 5.551], [3.845, 8.242, 6.119], [9.301, 0.424, 6.518], [6.852, 0.198, 10.743], [4.896, 7.31, 8.83], [1.675, 0.043, 8.705], [8.517, 4.153, 8.207], [9.757, 8.275, 7.251], [2.667, 0.768, 7.668], [8.465, 10.418, 10.211], [7.099, 1.845, 10.743], [1.771, 5.048, 13.97], [6.628, 7.547, 6.405], [6.66, 6.536, 14.534], [2.986, 1.604, 10.953], [4.138, 2.046, 9.869], [5.671, 9.328, 16.093], [4.367, 3.67, 6.122], [6.88, 2.997, 13.695], [9.475, 9.563, 11.027], [8.083, 7.015, 10.799], [6.578, 7.367, 11.316], [4.151, 6.071, 9.453], [2.022, 5.938, 5.954], [6.277, 7.185, 7.972], [5.619, 8.058, 10.217], [3.202, 4.806, 5.988], [3.911, 0.792, 6.657], [8.727, 9.536, 7.169], [6.546, 2.6, 9.432], [3.847, 7.892, 7.723], [7.522, 7.891, 14.158], [3.892, 2.138, 5.699], [4.679, 3.568, 7.711], [0.535, 7.675, 8.057], [0.061, 2.708, 6.248], [8.387, 3.485, 13.751], [7.195, 4.681, 5.75], [7.486, 8.92, 6.337], [1.434, 8.998, 8.301], [0.747, 5.16, 5.237], [5.474, 8.16, 17.213], [3.81, 9.864, 5.876], [10.418, 6.951, 9.417], [8.722, 1.584, 10.632], [6.435, 1.78, 14.637], [2.12, 2.948, 11.24], [7.202, 4.192, 7.288], [10.064, 4.243, 5.899], [6.932, 8.319, 12.636], [5.522, 5.792, 13.612], [5.148, 2.332, 8.64], [7.341, 6.294, 5.688], [0.371, 0.977, 8.504], [2.39, 6.537, 13.909], [2.178, 0.325, 10.226], [2.702, 7.331, 5.365], [9.688, 4.899, 7.35], [8.979, 2.593, 8.324], [5.714, 4.137, 5.272], [10.237, 5.522, 11.498], [5.799, 6.11, 12.049], [8.492, 4.842, 9.635], [9.943, 1.676, 7.372], [4.083, 6.249, 14.241], [5.21, 1.019, 7.653], [6.564, 2.472, 12.114], [9.893, 0.814, 24.921], [1.611, 2.414, 19.257], [6.407, 10.338, 21.298], [1.144, 3.207, 22.905], [2.896, 4.624, 23.386], [1.143, 1.962, 24.493], [8.149, 7.206, 24.496], [2.885, 4.053, 19.114], [6.396, 4.625, 23.385], [8.2, 1.048, 20.914], [0.763, 8.069, 18.167], [8.28, 6.411, 20.93], [7.908, 5.225, 19.427], [0.998, 1.153, 17.448], [4.387, 2.808, 19.781], [8.155, 8.456, 22.913], [6.325, 5.513, 21.359], [1.145, 5.735, 23.105], [9.896, 9.87, 23.399], [1.147, 8.456, 22.912], [0.938, 1.176, 20.803], [10.097, 7.479, 20.562], [9.899, 8.502, 24.875], [2.895, 8.504, 24.869], [8.145, 1.959, 24.491], [2.893, 3.257, 24.861], [0.301, 10.159, 16.277], [6.204, 4.098, 19.631], [9.894, 3.255, 24.866], [4.644, 0.486, 23.102], [9.895, 10.231, 21.289], [3.315, 3.997, 17.23], [7.807, 8.088, 19.883], [9.883, 5.106, 21.344], [4.446, 6.601, 20.994], [10.378, 7.736, 16.434], [4.647, 5.739, 23.098], [6.704, 2.368, 20.597], [6.392, 3.256, 24.857], [2.912, 4.969, 21.309], [2.893, 9.872, 23.395], [6.425, 9.265, 18.942], [2.9, 6.062, 24.914], [4.58, 5.44, 19.308], [8.147, 0.482, 23.106], [9.747, 2.249, 20.582], [8.173, 0.096, 19.161], [2.732, 1.046, 16.613], [2.894, 0.816, 24.917], [8.812, 8.624, 17.417], [1.142, 0.484, 23.108], [4.642, 3.212, 22.902], [6.394, 9.873, 23.394], [4.867, 0.151, 19.182], [6.396, 6.062, 24.913], [2.673, 7.541, 20.81], [8.15, 3.207, 22.904], [8.147, 5.735, 23.102], [9.699, 8.957, 19.229], [4.802, 1.147, 20.866], [4.643, 1.962, 24.487], [4.648, 7.208, 24.492], [9.895, 6.06, 24.918], [9.896, 4.622, 23.39], [6.328, 10.452, 17.071], [1.146, 7.207, 24.497], [1.339, 5.338, 19.208], [6.398, 8.504, 24.866], [0.763, 10.485, 19.165], [4.646, 8.461, 22.91], [6.392, 0.816, 24.915], [1.152, 6.24, 20.925], [4.473, 9.71, 15.115], [2.312, 5.409, 10.653], [10.31, 2.815, 12.117], [0.966, 2.038, 14.051], [9.096, 7.807, 14.335], [0.014, 7.941, 12.371], [2.107, 10.271, 14.66], [9.848, 4.094, 18.73], [1.62, 7.61, 14.906], [5.07, 5.687, 16.871], [10.047, 2.397, 16.988], [10.025, 5.879, 16.66], [6.964, 9.129, 15.035], [4.871, 1.894, 17.244], [3.024, 3.02, 13.928], [5.131, 8.067, 19.908], [6.303, 3.781, 17.742], [2.927, 9.046, 18.991], [2.894, 0.405, 21.21], [10.314, 4.059, 15.183], [5.622, 0.017, 13.053], [5.682, 4.192, 13.895], [8.494, 0.538, 16.223], [2.314, 7.135, 12.41]]}, "structure_after_r2SCAN": {"cell_angstrom": [10.5, 10.5, 30.0], "elements": "O O O Si O O Si O O Si Si Si O O Si Si O Si O Si O Si Si Si O O Si O Si O O O Si Si O O Si O O Si O O Si O O O O O O O O O O Si O Si Si O O Si O O O O O O O O Si O O O O O O O Hf Hf Hf Hf Hf Hf O Hf O Hf O O O O Hf O Hf O O O Hf O O Hf O O O O O O Hf Hf O O O O Hf Hf O O O O O O O O O O Hf O O O O O Hf Hf Hf Hf O Hf O Hf O O O O O Hf O Sr Sr O O Sr Sr Sr O Sr O O O Sr Sr O O Sr O Sr Sr O Sr O", "tags": "100100001000001110111101111100100010100001000010111100110001100001110101211222212111111212221122221122111111212121212111212221212211222212121221111111111111111111111111", "positions_angstrom": [[3.444, 1.227, 12.367], [1.394, 6.51, 7.337], [8.62, 4.161, 5.079], [9.286, 6.118, 10.301], [8.257, 10.079, 8.619], [5.277, 7.773, 5.551], [3.845, 8.242, 6.119], [9.301, 0.424, 6.518], [6.802, 0.224, 10.678], [4.896, 7.31, 8.83], [1.675, 0.043, 8.705], [8.517, 4.153, 8.207], [9.757, 8.275, 7.251], [2.667, 0.768, 7.668], [8.426, 10.449, 10.202], [7.05, 1.868, 10.694], [1.797, 5.253, 13.685], [6.628, 7.547, 6.405], [6.678, 6.623, 14.383], [2.93, 1.675, 10.9], [4.194, 2.004, 9.895], [5.582, 9.508, 15.932], [4.367, 3.67, 6.122], [6.789, 3.103, 13.555], [9.446, 9.611, 11.019], [8.02, 7.088, 10.622], [6.547, 7.446, 11.204], [4.197, 6.04, 9.431], [2.022, 5.938, 5.954], [6.277, 7.185, 7.972], [5.548, 8.153, 10.152], [3.202, 4.806, 5.988], [3.911, 0.792, 6.657], [8.727, 9.536, 7.169], [6.564, 2.635, 9.367], [3.847, 7.892, 7.723], [7.479, 8.021, 14.014], [3.892, 2.138, 5.699], [4.679, 3.568, 7.711], [0.535, 7.675, 8.057], [0.061, 2.708, 6.248], [8.264, 3.658, 13.498], [7.195, 4.681, 5.75], [7.486, 8.92, 6.337], [1.434, 8.998, 8.301], [0.747, 5.16, 5.237], [5.342, 8.37, 17.053], [3.81, 9.864, 5.876], [10.423, 6.962, 9.408], [8.67, 1.603, 10.619], [6.409, 1.895, 14.534], [2.016, 2.999, 10.933], [7.202, 4.192, 7.288], [10.064, 4.243, 5.899], [6.893, 8.416, 12.494], [5.515, 5.89, 13.474], [5.148, 2.332, 8.64], [7.341, 6.294, 5.688], [0.371, 0.977, 8.504], [2.437, 6.731, 13.711], [2.189, 0.319, 10.217], [2.702, 7.331, 5.365], [9.688, 4.899, 7.35], [8.979, 2.593, 8.324], [5.714, 4.137, 5.272], [10.165, 5.653, 11.54], [5.81, 6.164, 11.915], [8.554, 4.821, 9.649], [9.943, 1.676, 7.372], [4.106, 6.444, 14.09], [5.21, 1.019, 7.653], [6.429, 2.497, 12.021], [9.789, 1.069, 24.546], [1.583, 2.656, 18.852], [6.312, 10.589, 20.883], [1.04, 3.462, 22.53], [2.792, 4.879, 23.011], [1.04, 2.217, 24.118], [8.046, 7.461, 24.121], [2.824, 4.326, 18.698], [6.292, 4.88, 23.011], [8.136, 1.339, 20.572], [0.743, 8.278, 17.931], [8.196, 6.671, 20.58], [7.814, 5.516, 19.066], [0.978, 1.432, 17.043], [4.306, 3.096, 19.43], [8.051, 8.711, 22.539], [6.232, 5.736, 21.002], [1.042, 5.99, 22.731], [9.793, 10.126, 23.024], [1.043, 8.711, 22.538], [0.867, 1.434, 20.408], [10.004, 7.728, 20.254], [9.796, 8.758, 24.5], [2.791, 8.76, 24.494], [8.041, 2.214, 24.116], [2.79, 3.512, 24.486], [0.354, 10.367, 15.959], [6.13, 4.35, 19.302], [9.79, 3.51, 24.491], [4.541, 0.741, 22.727], [9.819, 10.501, 20.915], [3.307, 4.286, 16.818], [7.745, 8.353, 19.532], [9.784, 5.341, 20.965], [4.345, 6.826, 20.663], [10.4, 7.93, 16.186], [4.543, 5.994, 22.723], [6.607, 2.626, 20.274], [6.289, 3.511, 24.482], [2.808, 5.19, 20.931], [2.789, 10.128, 23.02], [6.322, 9.581, 18.785], [2.796, 6.317, 24.539], [4.505, 5.703, 18.948], [8.043, 0.738, 22.732], [9.679, 2.52, 20.212], [8.122, 0.377, 18.832], [2.66, 1.547, 16.073], [2.791, 1.071, 24.542], [8.844, 8.882, 17.084], [1.039, 0.739, 22.733], [4.539, 3.467, 22.528], [6.291, 10.128, 23.02], [4.7, 0.458, 18.849], [6.293, 6.317, 24.538], [2.575, 7.755, 20.479], [8.047, 3.462, 22.53], [8.044, 5.99, 22.727], [9.648, 9.221, 18.918], [4.694, 1.447, 20.525], [4.54, 2.217, 24.112], [4.544, 7.464, 24.118], [9.792, 6.316, 24.544], [9.793, 4.877, 23.016], [6.287, 10.634, 16.865], [1.043, 7.462, 24.122], [1.248, 5.554, 18.826], [6.294, 8.759, 24.491], [0.7, 10.756, 18.775], [4.542, 8.716, 22.535], [6.289, 1.071, 24.54], [1.051, 6.456, 20.543], [4.369, 9.922, 14.988], [2.354, 5.449, 10.681], [10.272, 2.996, 11.882], [0.815, 2.273, 13.811], [9.054, 7.986, 14.174], [0.068, 8.028, 12.296], [2.046, 10.503, 14.271], [9.734, 4.343, 18.36], [1.602, 7.778, 14.679], [5.133, 5.947, 16.594], [9.972, 2.606, 16.651], [9.977, 6.083, 16.389], [6.844, 9.241, 14.856], [4.869, 2.11, 16.921], [2.92, 3.198, 14.187], [5.043, 8.344, 19.689], [6.299, 3.984, 17.428], [2.862, 9.276, 18.705], [2.794, 0.666, 20.86], [10.17, 4.324, 14.848], [5.503, 0.121, 12.93], [5.591, 4.292, 13.777], [8.457, 0.694, 15.978], [2.412, 7.37, 12.228]]}, "run_times": ["melt and quench of 2 cells with the learned potential PET-MAD, 64 runs (168 atoms): 3,206 to 5,577 s each on 4 vCPUs (AMD EPYC, Intel Xeon).", "r²SCAN relaxation, 128 runs (168 atoms): 98 to 1,326 s each on 16 vCPUs (AMD EPYC, Intel Xeon).", "HSE06 single point, 4 runs (168 atoms): 426 to 1,154 s each on 16 vCPUs (AMD EPYC, Intel Xeon)."]}